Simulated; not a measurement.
{"formula": "Gd3GaO6", "space_group": "Cmc2_1", "property": "shifts of the vibrations at Γ with pressure", "method": {"name": "harmonic modes at Γ, from force constants by displacements in r²SCAN, in cells with 2% less and more volume, with the shape and atoms relaxed, in the same magnetic order", "program": "The DFT code, with our own scripts for the modes and their slopes", "known_error": "We haven't tested a magnet's slopes against measurement, but in 14 insulators without moments, half of 62 measured slopes, all under 10 cm⁻¹ per GPa, were met within 0.4."}, "notes": ["A Grüneisen parameter is −d ln ν/d ln V, and a slope is that times the frequency over the bulk modulus, both at zero pressure and 0 K.", "In our tests, two codes' Grüneisen parameters differed by up to 0.15 for lines above 170 cm⁻¹, and mostly by up to 0.4 for those from 90 to 150, and none under 90 was compared. For a line near 90 cm⁻¹ that pressure softens fast, they were −5.9 and −4.4.", "Polar modes are taken at their transverse frequencies.", "The remaining notes are on the crystal's structure and ground state.", "The gap in r²SCAN is typically 20 to 30% too narrow, by our tests.", "r²SCAN can choose the wrong magnetic order, or give one to a crystal that really has none."], "caution": "The crystal's structure or ground state is in some doubt; see the notes after the results.", "structure": {"cell": {"a": 8.985, "b": 11.263, "c": 5.477}, "sites": [["Gd", "4a", 0, 0.1032, 0], ["Gd", "8b", 0.193, 0.3944, 0.0452], ["Ga", "4a", 0, 0.3074, 0.5777], ["O", "4a", 0, 0.2845, 0.2456], ["O", "4a", 0, 0.4595, 0.7143], ["O", "8b", 0.1562, 0.2375, 0.7508], ["O", "8b", 0.16, 0.0152, 0.2741]], "relaxed_in": "r²SCAN", "starting_structure": "a measured one from the Crystallography Open Database"}, "values": {"highest_mode_slope_cm-1_per_GPa": 3.5, "highest_mode_gruneisen_parameter": 0.77, "least_gruneisen_parameter_of_modes_from_50_cm-1": 0.3, "modes": [{"frequency_cm-1": 71, "symmetry": "A2", "allowed_in": "Raman", "gruneisen_parameter": 0.9, "slope_cm-1_per_GPa": 0.5, "kinetic_energy_and_motion": "Gd 82%"}, {"frequency_cm-1": 97, "symmetry": "B1", "allowed_in": "Raman and infrared", "gruneisen_parameter": 1.7, "slope_cm-1_per_GPa": 1.1, "kinetic_energy_and_motion": "Gd 95%"}, {"frequency_cm-1": 106, "symmetry": "B1", "allowed_in": "Raman and infrared", "gruneisen_parameter": 1.5, "slope_cm-1_per_GPa": 1.1, "kinetic_energy_and_motion": "Gd 92%"}, {"frequency_cm-1": 111, "symmetry": "B2", "allowed_in": "Raman and infrared", "gruneisen_parameter": 1.8, "slope_cm-1_per_GPa": 1.4, "kinetic_energy_and_motion": "Gd 95%"}, {"frequency_cm-1": 111, "symmetry": "A1", "allowed_in": "Raman and infrared", "gruneisen_parameter": 1.5, "slope_cm-1_per_GPa": 1.2, "kinetic_energy_and_motion": "Gd 92%"}, {"frequency_cm-1": 114, "symmetry": "A2", "allowed_in": "Raman", "gruneisen_parameter": 1.2, "slope_cm-1_per_GPa": 0.9, "kinetic_energy_and_motion": "Gd 96%"}, {"frequency_cm-1": 123, "symmetry": "A1", "allowed_in": "Raman and infrared", "gruneisen_parameter": 0.3, "slope_cm-1_per_GPa": 0.3, "kinetic_energy_and_motion": "Gd 56%, Ga 37%"}, {"frequency_cm-1": 126, "symmetry": "A1", "allowed_in": "Raman and infrared", "gruneisen_parameter": 1.2, "slope_cm-1_per_GPa": 1.1, "kinetic_energy_and_motion": "Gd 98%"}, {"frequency_cm-1": 131, "symmetry": "B2", "allowed_in": "Raman and infrared", "gruneisen_parameter": 1.5, "slope_cm-1_per_GPa": 1.4, "kinetic_energy_and_motion": "Gd 94%"}, {"frequency_cm-1": 131, "symmetry": "A2", "allowed_in": "Raman", "gruneisen_parameter": 1.6, "slope_cm-1_per_GPa": 1.4, "kinetic_energy_and_motion": "Gd 90%"}, {"frequency_cm-1": 139, "symmetry": "A2", "allowed_in": "Raman", "gruneisen_parameter": 1.7, "slope_cm-1_per_GPa": 1.7, "kinetic_energy_and_motion": "Gd 75%, Ga 17%"}, {"frequency_cm-1": 156, "symmetry": "B1", "allowed_in": "Raman and infrared", "gruneisen_parameter": 1.8, "slope_cm-1_per_GPa": 2.0, "kinetic_energy_and_motion": "Ga 42%, Gd 37%, O 21%; shifts GaO₄ groups"}, {"frequency_cm-1": 157, "symmetry": "B2", "allowed_in": "Raman and infrared", "gruneisen_parameter": 0.8, "slope_cm-1_per_GPa": 0.9, "kinetic_energy_and_motion": "Gd 52%, Ga 35%"}, {"frequency_cm-1": 169, "symmetry": "A1", "allowed_in": "Raman and infrared", "gruneisen_parameter": 3.2, "slope_cm-1_per_GPa": 3.8, "kinetic_energy_and_motion": "O 56%, Ga 26%, Gd 18%; shifts GaO₄ groups"}, {"frequency_cm-1": 169, "symmetry": "A2", "allowed_in": "Raman", "gruneisen_parameter": 1.9, "slope_cm-1_per_GPa": 2.2, "kinetic_energy_and_motion": "Gd 41%, Ga 38%, O 21%"}, {"frequency_cm-1": 178, "symmetry": "B2", "allowed_in": "Raman and infrared", "gruneisen_parameter": 2.3, "slope_cm-1_per_GPa": 2.8, "kinetic_energy_and_motion": "Gd 58%, Ga 27%"}, {"frequency_cm-1": 182, "symmetry": "B2", "allowed_in": "Raman and infrared", "gruneisen_parameter": 1.03, "slope_cm-1_per_GPa": 1.3, "kinetic_energy_and_motion": "Gd 62%, Ga 32%"}, {"frequency_cm-1": 191, "symmetry": "A1", "allowed_in": "Raman and infrared", "gruneisen_parameter": 1.35, "slope_cm-1_per_GPa": 1.8, "kinetic_energy_and_motion": "Gd 51%, Ga 30%, O 18%"}, {"frequency_cm-1": 212, "symmetry": "B1", "allowed_in": "Raman and infrared", "gruneisen_parameter": 1.26, "slope_cm-1_per_GPa": 1.8, "kinetic_energy_and_motion": "Gd 81%"}, {"frequency_cm-1": 220, "symmetry": "A1", "allowed_in": "Raman and infrared", "gruneisen_parameter": 1.28, "slope_cm-1_per_GPa": 1.9, "kinetic_energy_and_motion": "Gd 77%, O 16%"}, {"frequency_cm-1": 231, "symmetry": "A2", "allowed_in": "Raman", "gruneisen_parameter": 2.42, "slope_cm-1_per_GPa": 3.9, "kinetic_energy_and_motion": "O 93%; turns GaO₄ groups"}, {"frequency_cm-1": 236, "symmetry": "B2", "allowed_in": "Raman and infrared", "gruneisen_parameter": 1.4, "slope_cm-1_per_GPa": 2.3, "kinetic_energy_and_motion": "Gd 51%, Ga 30%, O 19%"}, {"frequency_cm-1": 236, "symmetry": "B1", "allowed_in": "Raman and infrared", "gruneisen_parameter": 2.53, "slope_cm-1_per_GPa": 4.1, "kinetic_energy_and_motion": "O 95%; turns GaO₄ groups"}, {"frequency_cm-1": 238, "symmetry": "A1", "allowed_in": "Raman and infrared", "gruneisen_parameter": 1.85, "slope_cm-1_per_GPa": 3.1, "kinetic_energy_and_motion": "O 59%, Ga 25%, Gd 16%; stretches Gd–O"}, {"frequency_cm-1": 280, "symmetry": "A2", "allowed_in": "Raman", "gruneisen_parameter": 1.62, "slope_cm-1_per_GPa": 3.1, "kinetic_energy_and_motion": "O 91%; turns GaO₄ groups"}, {"frequency_cm-1": 293, "symmetry": "A1", "allowed_in": "Raman and infrared", "gruneisen_parameter": 1.6, "slope_cm-1_per_GPa": 3.2, "kinetic_energy_and_motion": "O 89%; stretches Gd–O"}, {"frequency_cm-1": 299, "symmetry": "B1", "allowed_in": "Raman and infrared", "gruneisen_parameter": 1.46, "slope_cm-1_per_GPa": 3.0, "kinetic_energy_and_motion": "O 84%; stretches Gd–O"}, {"frequency_cm-1": 305, "symmetry": "B2", "allowed_in": "Raman and infrared", "gruneisen_parameter": 1.22, "slope_cm-1_per_GPa": 2.6, "kinetic_energy_and_motion": "O 82%; bends GaO₄ groups"}, {"frequency_cm-1": 321, "symmetry": "B1", "allowed_in": "Raman and infrared", "gruneisen_parameter": 1.69, "slope_cm-1_per_GPa": 3.8, "kinetic_energy_and_motion": "O 92%; stretches Gd–O"}, {"frequency_cm-1": 332, "symmetry": "B2", "allowed_in": "Raman and infrared", "gruneisen_parameter": 1.83, "slope_cm-1_per_GPa": 4.2, "kinetic_energy_and_motion": "O 97%; turns GaO₄ groups"}, {"frequency_cm-1": 337, "symmetry": "B2", "allowed_in": "Raman and infrared", "gruneisen_parameter": 1.59, "slope_cm-1_per_GPa": 3.7, "kinetic_energy_and_motion": "O 96%; bends GaO₄ groups"}, {"frequency_cm-1": 337, "symmetry": "A1", "allowed_in": "Raman and infrared", "gruneisen_parameter": 1.37, "slope_cm-1_per_GPa": 3.2, "kinetic_energy_and_motion": "O 87%; stretches Gd–O"}, {"frequency_cm-1": 339, "symmetry": "B1", "allowed_in": "Raman and infrared", "gruneisen_parameter": 1.48, "slope_cm-1_per_GPa": 3.5, "kinetic_energy_and_motion": "O 98%; stretches Gd–O"}, {"frequency_cm-1": 339, "symmetry": "A2", "allowed_in": "Raman", "gruneisen_parameter": 1.51, "slope_cm-1_per_GPa": 3.5, "kinetic_energy_and_motion": "O 96%; bends GaO₄ groups"}, {"frequency_cm-1": 343, "symmetry": "A1", "allowed_in": "Raman and infrared", "gruneisen_parameter": 1.61, "slope_cm-1_per_GPa": 3.8, "kinetic_energy_and_motion": "O 97%; bends GaO₄ groups"}, {"frequency_cm-1": 344, "symmetry": "B1", "allowed_in": "Raman and infrared", "gruneisen_parameter": 1.37, "slope_cm-1_per_GPa": 3.3, "kinetic_energy_and_motion": "O 98%; turns GaO₄ groups"}, {"frequency_cm-1": 355, "symmetry": "A2", "allowed_in": "Raman", "gruneisen_parameter": 1.92, "slope_cm-1_per_GPa": 4.7, "kinetic_energy_and_motion": "O 98%; stretches Gd–O"}, {"frequency_cm-1": 370, "symmetry": "A2", "allowed_in": "Raman", "gruneisen_parameter": 1.63, "slope_cm-1_per_GPa": 4.2, "kinetic_energy_and_motion": "O 93%; stretches Gd–O"}, {"frequency_cm-1": 387, "symmetry": "A1", "allowed_in": "Raman and infrared", "gruneisen_parameter": 1.39, "slope_cm-1_per_GPa": 3.7, "kinetic_energy_and_motion": "O 83%, Ga 16%; bends GaO₄ groups"}, {"frequency_cm-1": 394, "symmetry": "A1", "allowed_in": "Raman and infrared", "gruneisen_parameter": 1.47, "slope_cm-1_per_GPa": 4.0, "kinetic_energy_and_motion": "O 97%; stretches Gd–O"}, {"frequency_cm-1": 402, "symmetry": "B1", "allowed_in": "Raman and infrared", "gruneisen_parameter": 1.61, "slope_cm-1_per_GPa": 4.5, "kinetic_energy_and_motion": "O 98%; stretches Gd–O"}, {"frequency_cm-1": 413, "symmetry": "B2", "allowed_in": "Raman and infrared", "gruneisen_parameter": 1.34, "slope_cm-1_per_GPa": 3.8, "kinetic_energy_and_motion": "O 92%; stretches Gd–O"}, {"frequency_cm-1": 413, "symmetry": "A2", "allowed_in": "Raman", "gruneisen_parameter": 0.86, "slope_cm-1_per_GPa": 2.5, "kinetic_energy_and_motion": "O 98%; stretches Gd–O"}, {"frequency_cm-1": 429, "symmetry": "B2", "allowed_in": "Raman and infrared", "gruneisen_parameter": 1.45, "slope_cm-1_per_GPa": 4.3, "kinetic_energy_and_motion": "O 92%; stretches Gd–O"}, {"frequency_cm-1": 479, "symmetry": "B1", "allowed_in": "Raman and infrared", "gruneisen_parameter": 1.27, "slope_cm-1_per_GPa": 4.2, "kinetic_energy_and_motion": "O 90%; stretches Gd–O"}, {"frequency_cm-1": 510, "symmetry": "B2", "allowed_in": "Raman and infrared", "gruneisen_parameter": 0.99, "slope_cm-1_per_GPa": 3.5, "kinetic_energy_and_motion": "O 96%; stretches Gd–O"}, {"frequency_cm-1": 543, "symmetry": "A1", "allowed_in": "Raman and infrared", "gruneisen_parameter": 1.0, "slope_cm-1_per_GPa": 3.8, "kinetic_energy_and_motion": "O 96%; stretches Gd–O"}, {"frequency_cm-1": 543, "symmetry": "A2", "allowed_in": "Raman", "gruneisen_parameter": 1.06, "slope_cm-1_per_GPa": 4.0, "kinetic_energy_and_motion": "O 95%; stretches Gd–O"}, {"frequency_cm-1": 560, "symmetry": "B2", "allowed_in": "Raman and infrared", "gruneisen_parameter": 0.73, "slope_cm-1_per_GPa": 2.8, "kinetic_energy_and_motion": "O 89%; stretches Ga–O antisymmetrically"}, {"frequency_cm-1": 566, "symmetry": "A1", "allowed_in": "Raman and infrared", "gruneisen_parameter": 0.79, "slope_cm-1_per_GPa": 3.1, "kinetic_energy_and_motion": "O 87%; stretches Ga–O antisymmetrically"}, {"frequency_cm-1": 567, "symmetry": "B2", "allowed_in": "Raman and infrared", "gruneisen_parameter": 1.23, "slope_cm-1_per_GPa": 4.8, "kinetic_energy_and_motion": "O 92%; stretches Gd–O"}, {"frequency_cm-1": 579, "symmetry": "B1", "allowed_in": "Raman and infrared", "gruneisen_parameter": 0.97, "slope_cm-1_per_GPa": 3.9, "kinetic_energy_and_motion": "O 94%; stretches Ga–O antisymmetrically"}, {"frequency_cm-1": 596, "symmetry": "A2", "allowed_in": "Raman", "gruneisen_parameter": 0.88, "slope_cm-1_per_GPa": 3.6, "kinetic_energy_and_motion": "O 91%"}, {"frequency_cm-1": 610, "symmetry": "A1", "allowed_in": "Raman and infrared", "gruneisen_parameter": 1.43, "slope_cm-1_per_GPa": 6.0, "kinetic_energy_and_motion": "O 87%; stretches Ga–O antisymmetrically"}, {"frequency_cm-1": 629, "symmetry": "B2", "allowed_in": "Raman and infrared", "gruneisen_parameter": 1.21, "slope_cm-1_per_GPa": 5.3, "kinetic_energy_and_motion": "O 96%; stretches Ga–O"}, {"frequency_cm-1": 639, "symmetry": "A1", "allowed_in": "Raman and infrared", "gruneisen_parameter": 0.74, "slope_cm-1_per_GPa": 3.3, "kinetic_energy_and_motion": "O 98%; stretches Ga–O symmetrically"}, {"frequency_cm-1": 664, "symmetry": "B2", "allowed_in": "Raman and infrared", "gruneisen_parameter": 0.77, "slope_cm-1_per_GPa": 3.5, "kinetic_energy_and_motion": "O 95%; stretches Ga–O"}], "bulk_modulus_GPa": 144, "percent_change_of_axes_for_1_percent_of_volume": {"a": 0.36, "b": 0.38, "c": 0.25}}, "ground_state": {"method": "r²SCAN", "program": "dft", "energy_above_hull_meV_per_atom": 0, "magnetic_order": "antiferromagnetic", "kind_of_order_is_decided_in_this_method": false}, "notes_on_the_results": {"notes": ["A separate calculation of its harmonic spectrum, by frozen waves, found no imaginary mode at its own wavevectors.", "The remaining notes are on the crystal's structure and ground state.", "The magnetic order is undecided, since the lowest states are too close to rank with confidence."]}, "run_times": {"this_property": ["r²SCAN relaxation in a fixed cell, 6 runs (20 atoms, 175 k-points, spin-polarised): from 80 s (4 steps) to 2.4 min (5 steps) on 16 vCPUs (AMD EPYC), summing to 12 min.", "r²SCAN finite-difference Γ-point phonons with their ground state, 3 runs (20 atoms, 48 k-points, spin-polarised): 25 to 27 min each on 16 vCPUs (AMD EPYC), summing to 78 min.", "Together these used 24 vCPU-hours."]}}